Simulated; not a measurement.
{"formula": "Y2IrAuC", "space_group": "P4/mmm", "property": "electric field gradients and quadrupole couplings", "method": {"name": "r²SCAN", "program": "dft", "known_error": "These runs use's own PAW data, which differ from the ground state's."}, "notes": ["The gradients are for atoms at rest. Vzz is the tensor's principal value of largest size. A coupling is the size of eQVzz/h, for the isotope's tabulated quadrupole moment Q (Stone, IAEA, INDC(NDS)-0833, 2021).", "Spin–orbit coupling is left out, which can move the gradients at and beside Ir and Au. In our tests it moved some heavy elements' by next to nothing, and Bi's in Bi₂Se₃ by over half."], "caution": "Some of these results are doubtful; see the notes after them.", "values": {"sites": {"Y": {"Vzz_1e21_V_per_m2": -12.9, "asymmetry": 0.49}, "Ir": {"Vzz_1e21_V_per_m2": -68.2, "asymmetry": 0.0, "isotope": "191Ir", "quadrupole_coupling_size_MHz": 1346, "highest_NQR_line_MHz": 673}, "Au": {"Vzz_1e21_V_per_m2": -9.34, "asymmetry": 0.0, "Vzz_axis": "along c", "isotope": "197Au", "quadrupole_coupling_size_MHz": 123, "highest_NQR_line_MHz": 61.7}, "C": {"Vzz_1e21_V_per_m2": -3.36, "asymmetry": 0.0}}}, "structure": {"cell": {"a": 5.007, "c": 3.836}, "sites": [["Y", "2e", 0, 0.5, 0.5], ["Ir", "1a", 0, 0, 0], ["Au", "1c", 0.5, 0.5, 0], ["C", "1b", 0, 0, 0.5]], "relaxed_in": "r²SCAN", "starting_structure": "a calculated one from the Open Quantum Materials Database"}, "ground_state": {"method": "r²SCAN", "program": "dft", "energy_above_hull_meV_per_atom": 0, "magnetic_order": "none"}, "notes_on_the_results": {"notes": ["By Löwdin's projections in the DFT code, Au's d orbitals hold 9.65 electrons, and dxy + dx²−y² − (dxz + dyz)/2 − dz² is +0.03, with z along the axis of Vzz. These counts move charge from anions to cations, so they compare only between sites with like neighbours, and to about 0.03 electron. A positive imbalance makes Vzz more positive, but uneven p orbitals, which aren't counted, often outweigh it.", "The gradient at Au is less sure than the known error says. Those of linear gold(I) were 11 to 38% too small, and those of square-planar gold(III) up to 1.9 mm/s off, most of all where the measured one is near zero.", "The gradient at Ir is less sure than the known error says.", "At Y, Ir and C, a coarser mesh of k-points may change the gradient by up to a quarter, or by 0.04 × 10²¹ V/m² where it is small."]}, "run_times": {"this_property": ["r²SCAN single point with electric field gradients (5 atoms, 3,840 k-points): 52 s on 4 vCPUs (Intel Xeon).", "r²SCAN single point with electric field gradients on a coarser k-mesh as a check (5 atoms, 1,944 k-points): 14 s on 4 vCPUs (Intel Xeon).", "r²SCAN single point (5 atoms, 882 k-points): 12 s on 4 vCPUs (AMD EPYC).", "Together these used 5.2 vCPU-minutes."]}}